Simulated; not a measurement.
{"fragment": "CCHCHC", "formula": "C4H2", "face": "C49-TiSi₂(021)", "about": "Part of a network of reactions for the thermal atomic layer deposition of TiSi2 on itself. The slab was cut from the crystal at rev-vdW-DF2's lattice (a = 3.537, b = 13.585, c = 3.572 Å), and is 8.6 Å thick, with its lowest 56% of atoms held and Si outermost. In rev-vdW-DF2 it had the lowest surface energy, by only 0.1%, of 34 endings of 9 low-index faces that aren't polar, each in its smallest cell, at chemical potentials midway between those of the film's equilibria with its two neighbouring solids. In rev-vdW-DF2's tests of this slab with Cl, CO and an adatom, a finer k-mesh than the energies' moved an energy of adsorption by up to 0.010 eV (0.7%), a wider cell (where the site was the same) by 0.01 eV (0.8%), and more held layers by 0.04 eV (3.3%), where the percentages are of those energies' mean size. By rev-vdW-DF2's static energies this ending would take up more Si even at the film's Si-poor limit, so a lone fragment here binds to a face that would probably be partly covered. The solid TiSi2 of a cycle's reactions is the usual form, against which this one's static energy is -0.015 eV an atom in rev-vdW-DF2. The film is taken to be this form of the crystal, though it may grow in another, or be amorphous.", "method": "Plane-wave PAW DFT. rev-vdW-DF2 made the structures and vibrations, from starts that learned potentials proposed, and r²SCAN+rVV10, optB88-vdW and RPBE are single points on those structures. optB88-vdW is close kin to rev-vdW-DF2, so their agreement shows little, and RPBE has no dispersion, so it binds large fragments too weakly. A star marks what is adsorbed. Each fragment is alone in its cell on a clean face, where a film that grows is crowded and rough. Energies are electronic, with no zero-point energy unless they say so. The slab is Ti30Si60, with its lowest 50 atoms held, in a cell of 1.36 nm² by 25 Å, with a dipole correction. Its k-mesh is 2×2 shifted for structures and 3×3 for energies, which are extrapolated from a Gaussian smearing of 0.2 eV. Each energy had a search for lower electronic states. rev-vdW-DF2's also tested for a magnet, and the other methods have spin only where it found one. Free molecules and solids were relaxed in rev-vdW-DF2 too, in cells and meshes of their own, and each method has one cutoff for them and the slab. Atoms count as bonded within 1.22 times the sum of their covalent radii plus 0.1 Å, and hollows of different stacking aren't told apart. Wavenumbers are with the slab held still, so by the reduced mass the stretch of a bond to one of its atoms is too low, by up to about half where that atom is much the lighter.", "search": "The learned potential PET-MAD relaxed 112 starts, which were made by docking it at random sites. It then tried 64 changes to the lowest. Another learned potential relaxed 144 more starts. DFT relaxed 5 of the proposed structures.", "known_errors": ["Against 9 binding energies of H, O and small molecules on Ru, Rh and Ir, derived from measurements, the mean absolute error was 0.33 eV (29% of the mean size) in rev-vdW-DF2, 0.49 (43%) in r²SCAN+rVV10, 0.33 (29%) in optB88-vdW and 0.29 (25%) in RPBE. In rev-vdW-DF2, all of them were too strong. RPBE's error is mostly that of NH₃ and two alkanes, which it binds too weakly or not at all. In rev-vdW-DF2, 7 differences between them of over 0.2 eV (0.61 on average) were 25% off, and 100% had the right sign. So rev-vdW-DF2 missed our pass mark (0.2 eV and 25%, with differences under 50% off and 85% right in sign). Trends between faces are barely tested. No measured case had a halogen, a precursor or a large ligand, or was on Mo or a compound.", "A random 75 early fragments were searched again, about three times as hard and from another seed. In rev-vdW-DF2 that found a state over 0.1 eV lower (3% of a mean formation energy) in 6 of them, by at most 0.8 eV. The larger ones among them had had about 50 to 65 starts on PET-MAD, where later ones have 112."], "first_starts_that_became_something_else_on_PET-MAD": {"CHCCHC*": 5, "cyclo[CCH(C)CH]*": 1, "cyclo[CCCHCH]*": 1}, "formation_energy_eV": {"reaction": "4 CH4(g) → CCHCHC* + 7 H2(g)", "rev-vdW-DF2": 4.76, "r²SCAN+rVV10": 5.29, "optB88-vdW": 4.75, "RPBE": 6.03, "range": "1.28 eV, 25% of their mean size (0.54 eV without RPBE)", "signs": "agree"}, "in_rev-vdW-DF2": {"bonded": "C to 2 Si and 1 Ti (×2)", "bonds_to_the_slab_Å": {"C1–Si(s)": [1.87, 1.9], "C1–Ti(s)": [2.26], "C6–Si(s)": [1.87, 1.9], "C6–Ti(s)": [2.26]}, "own_bonds_Å": {"C1–C2": 1.5, "C2–H3": 1.09, "C2–C4": 1.36, "C4–H5": 1.09, "C4–C6": 1.5}, "bader_charge_e": -3.38, "bader_charges_e": {"C1": -1.7, "C2": -0.03, "H3": 0.04, "C4": -0.03, "H5": 0.04, "C6": -1.7}, "work_function_eV": {"clean": 4.95, "with_it": 4.65}, "d_band_centre_of_the_bonded_atoms_when_clean_eV": 1.01, "largest_move_of_a_slab_atom_Å": 0.08, "wavenumbers_cm-1": "164 186 314 365 402 429 648 681 716 739 899 945 990 1135 1285 1479 3032 3052", "poses_and_their_eV_above_it_on_the_structures_mesh": [["C to 2 Si and 1 Ti (×2)", 0.0], ["C to 2 Si and 2 Ti; C to 1 Ti (×2); C to 1 Si and 2 Ti", 0.3], ["C to 1 Si and 2 Ti (×2); C to 1 Ti (×2)", 0.49], ["C to 2 Si and 2 Ti (×2); C to 1 Ti (×2)", 0.66], ["C to 2 Si and 2 Ti; C to 1 Si and 1 Ti", 0.72]], "structure_Å": "C1 0.00 0.00 0.42; C2 -0.47 0.56 1.73; H3 0.02 0.26 2.66; C4 -1.49 1.45 1.73; H5 -1.85 1.89 2.66; C6 -2.11 1.83 0.42; Ti(s) -1.22 0.74 -1.34; Si(s) 1.40 1.00 -0.32; Si(s) -0.97 -1.59 0.05; Si(s) -1.32 3.36 -0.32; Si(s) -3.55 0.66 0.05"}, "run_times": ["a search for a fragment's poses with the learned potential PET-MAD (96 atoms): 394 s on 16 vCPUs (AMD EPYC).", "relaxations with a learned potential, and not DFT (96 atoms): 19 s on one shared H100.", "rev-vdW-DF2 relaxation of a slab, 6 runs (90 to 96 atoms): 52 to 122 s each on 16 vCPUs (AMD EPYC, Intel Xeon).", "rev-vdW-DF2 single point on a slab, with a search for lower electronic states, 3 runs (90 to 96 atoms): 31 to 554 s each on 16 vCPUs (AMD EPYC, Intel Xeon).", "r²SCAN+rVV10 single point on a slab, with a search for lower electronic states, 2 runs (90 to 96 atoms): 119 to 128 s each on 16 vCPUs (AMD EPYC).", "optB88-vdW single point on a slab, with a search for lower electronic states, 2 runs (90 to 96 atoms): 33 to 41 s each on 16 vCPUs (AMD EPYC).", "RPBE single point on a slab, with a search for lower electronic states, 2 runs (90 to 96 atoms): 44 to 91 s each on 16 vCPUs (AMD EPYC, Intel Xeon).", "rev-vdW-DF2 force constants of an adsorbate by finite differences in the DFT code (96 atoms): 760 s on 16 vCPUs (AMD EPYC)."]}